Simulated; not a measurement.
{"formula": "YTiGa", "space_group": "P4/nmm", "property": "Bader charges", "method": {"name": "r²SCAN, with Bader's analysis of the density", "program": "our DFT code", "known_error": "In our tests on over 100 crystals, our DFT code's and VASP's mean charges of an element differed by 0.01 e in the median, and by about 0.3 e at most, in perchlorates, where our DFT code's match a calculation with all the electrons."}, "notes": ["A Bader charge is not an oxidation state: in a salt it's usually smaller, and in an alloy it also counts how the atoms share the space.", "Our own script averages the atoms' charges, and gives any maximum of the density on a bond between two like atoms of a non-metal or metalloid to those atoms.", "The remaining notes are on the crystal's structure and ground state.", "r²SCAN can give a metal moments that are too large, or that the real one lacks, and can choose the wrong order."], "caution": "Some of these results are doubtful; see the notes after them.", "values": {"mean_charges_e": null}, "structure": {"origin_choice": 2, "cell": {"a": 4.109, "c": 7.755}, "sites": [["Y", "2c", 0.25, 0.25, 0.3519], ["Ti", "2a", 0.75, 0.25, 0], ["Ga", "2c", 0.25, 0.25, 0.7616]], "relaxed_in": "r²SCAN", "starting_structure": "a calculated one from the Alexandria database"}, "ground_state": {"method": "r²SCAN", "program": "our DFT code", "energy_above_hull_meV_per_atom": 17, "magnetic_order": "ferromagnetic", "kind_of_order_is_decided_in_this_method": false}, "notes_on_the_results": {"notes": ["A run for this analysis departs from the ground state's: a moment differs by 0.66 μB. So one of the two isn't converged, or they are in different states. For that reason its figures, which follow, don't count as the crystal's values.", "Bader charges, in e, as each element's mean: Y +1.52, Ti +0.69 and Ga −2.21.", "The atoms' regions have mean volumes, in Å³, of: Y 18.0, Ti 15.6 and Ga 31.9.", "The remaining notes are on the crystal's structure and ground state.", "The magnetic order is undecided, since the lowest states are too close to rank with confidence."]}, "run_times": {"this_property": ["Our DFT code, r²SCAN single point with Bader charges, 2 runs (6 atoms, 1,024 k-points, spin-polarised): 81 to 95 s each on 4 vCPUs (AMD EPYC)."]}}